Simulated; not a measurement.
{"formula": "MnP2O7", "space_group": "P2_1/c", "property": "refractive index and optical absorption", "method": {"name": "r²SCAN+U by independent particles, moved to HSE06's gap, without excitons, local fields, phonons or spin–orbit coupling", "program": "dft", "known_error": "We have no test on magnets, and in our tests on 54 other crystals with direct gaps over 1.2 eV, it missed the refractive index measured below the gap by 3% on average."}, "notes": ["In a magnet one shift for all transitions is crude, and those within an ion's own shell, which colour many such crystals, are missing.", "The onsets share the error of HSE06's gap. In our tests on 44 magnetic insulators of 3d metals, HSE06 missed the measured gap, mostly an edge of absorption, by 0.7 eV on average, and was usually too wide.", "Coordinates of k are in the reciprocal axes of the conventional cell.", "The remaining notes are on the crystal's structure and ground state.", "In our tests on oxides, the gap in r²SCAN with a U missed measured ones by 0.5 eV on average, and was about as often too wide as too narrow.", "r²SCAN+U can choose the wrong magnetic order, or give one to a crystal that really has none."], "caution": "The crystal's structure or ground state is in some doubt; see the notes after the results.", "values": {"refractive_index_at_long_wavelengths": 1.93, "electronic_permittivity": 3.74, "refractive_index_at_589_nm": 2.03, "refractive_index_at_589_nm_by_polarisation": {"at 7° from a": 1.94, "along b": 2.04, "nearly perpendicular to the ab plane": 2.1}, "birefringence_at_long_wavelengths": 0.116, "birefringence_at_589_nm": 0.161, "abbe_number": 12, "onset_of_direct_absorption_at_1_per_μm_eV": 3.14, "onset_above_band_gap_eV": 0.21, "onset_of_direct_absorption_at_10_per_μm_eV": 3.41, "direct_absorption_at_589_nm_per_μm": 0, "efficiency_of_an_ideal_solar_cell_0.5_μm_thick_by_direct_absorption_percent": 3.3}, "structure": {"cell": {"a": 7.035, "b": 7.678, "c": 9.307, "beta": 113.28}, "sites": [["Mn", "2a", 0, 0, 0], ["Mn", "2d", 0.5, 0, 0.5], ["P", "4e", 0.0674, 0.1751, 0.3188], ["P", "4e", 0.3454, 0.746, 0.2074], ["O", "4e", 0.0619, 0.1782, 0.1536], ["O", "4e", 0.11, 0.1408, 0.8852], ["O", "4e", 0.1559, 0.6215, 0.1898], ["O", "4e", 0.21, 0.0362, 0.4233], ["O", "4e", 0.2629, 0.599, 0.5992], ["O", "4e", 0.4546, 0.7046, 0.8787], ["O", "4e", 0.4935, 0.6355, 0.1647]], "relaxed_in": "r²SCAN+U (U = 1.7 eV on Mn)", "starting_structure": "a calculated one from the Materials Project"}, "ground_state": {"method": "r²SCAN+U", "program": "dft", "energy_above_hull_meV_per_atom": 0, "magnetic_order": "ferrimagnetic"}, "notes_on_the_results": {"notes": ["Every transition is moved up by 1.18 eV, which makes the least direct gap 3.03 eV, as in HSE06. The band gap in HSE06 is 2.93 eV, and without a phonon or the flip of a spin nothing is absorbed between the two.", "The transition across r²SCAN+U's least direct gap, at the zone-boundary point k = (0.5, 0, 0), is weak: its Kane energy 2|p|²/m is 0.18 eV, as a mean over polarisations. That is summed over the 2 transitions within about 0.03 eV of the lowest. The first transition at that point whose mean Kane energy is 1 eV or more lies 0.79 eV higher.", "Some polarisation reaches 1 per μm at 3.06 eV, and at 3.22 eV all of them do, a spread of 0.16 eV. The first polarisation lies along b and the last at 7° from a, 90° apart.", "Up to 10 eV, the mean ε₂, smoothed by 0.1 eV, has peaks of 4.3 at 4.8 eV and 0.99 at 8.5 eV.", "Sunlight (AM1.5G) offers 2.3 mA/cm² above the band gap of 2.93 eV, of which a film 500 nm thick on a mirror, with no reflection at its front, absorbs 1.4 by direct transitions. With only the radiative loss of a perfect absorber with that gap, a film's efficiency would be 3.3%.", "The remaining notes are on the crystal's structure and ground state.", "Its opposed Mn moments are equal, as in an antiferromagnet, and it counts as ferrimagnetic only because no symmetry relates their sites.", "In rougher runs, whose k-points may differ, another magnetic order lies only 0.8 meV per Mn above the one that is given, and has a gap in r²SCAN+U that is about 0.4 eV wider."]}, "run_times": {"this_property": ["HSE06 single point with band energies (40 atoms, 20 k-points, bands at 7 k-points, spin-polarised): 94 s on 16 vCPUs (AMD EPYC).", "r²SCAN+U single point with independent-particle optics (40 atoms, 96 k-points, 260 bands, k·p interpolation between the k-points, spin-polarised): 3.0 min on 16 vCPUs (AMD EPYC).", "r²SCAN+U single point with independent-particle optics (40 atoms, 96 k-points, 1 k-point for the optics, 74 empty bands, spin-polarised): 94 s on 16 vCPUs (AMD EPYC).", "Together these used 99 vCPU-minutes."]}}